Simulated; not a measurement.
{"step": "AlI4* → AlI3* + I*", "face": "D0₂₃-ZrAl₃(110)", "about": "Part of a network of reactions for the thermal atomic layer deposition of ZrAl3 on itself. The slab was cut from the crystal at rev-vdW-DF2's lattice (a = 4.007, c = 17.296 Å), and is 8.6 Å thick, with its lowest 57% of atoms held and Al outermost. In rev-vdW-DF2 it had the lowest surface energy of 26 endings of 5 low-index faces that aren't polar, each in its smallest cell, at chemical potentials midway between those of the film's equilibria with its two neighbouring solids. In rev-vdW-DF2's tests of this slab with Cl, CO and an adatom, a finer k-mesh than the energies' moved an energy of adsorption by up to 0.03 eV (1.9%), a wider cell (where the site was the same) by 0.01 eV (0.7%), and more held layers by 0.05 eV (3.6%), where the percentages are of those energies' mean size. The film is taken to be this form of the crystal, though it may grow in another, or be amorphous.", "method": "Plane-wave PAW DFT in our DFT code. rev-vdW-DF2 made the structures and vibrations, from starts that learned potentials proposed, and r²SCAN+rVV10, optB88-vdW and RPBE are single points on those structures. optB88-vdW is close kin to rev-vdW-DF2, so their agreement shows little, and RPBE has no dispersion, so it binds large fragments too weakly. A star marks what is adsorbed. Each fragment is alone in its cell on a clean face, where a film that grows is crowded and rough. Energies are electronic, with no zero-point energy unless they say so. The slab is Al66Zr18, with its lowest 48 atoms held, in a cell of 1.47 nm² by 27.5 Å, with a dipole correction. Its k-mesh is 2×2 shifted for structures and 3×3 shifted for energies, which are extrapolated from a Gaussian smearing of 0.2 eV. Each energy had a search for lower electronic states. rev-vdW-DF2's also tested for a magnet, and the other methods have spin only where it found one. Wavenumbers are with the slab held still, so by the reduced mass the stretch of a bond to one of its atoms is too low, by up to about half where that atom is much the lighter. Reactants and products are each at their lowest found, and apart, from runs that aren't among those timed here. For a metal complex that any cycle doses, a whole silane, H2, O2, O3 and N2O, that is only among the forms in which it lands from the gas. Atoms count as bonded within 1.22 times the sum of their covalent radii plus 0.1 Å, and hollows of different stacking aren't told apart.", "search": "The learned potential PET-MAD began 18 scans and 40 guesses with the bonds half made, and refined the lowest, which it also tried at 24 other places. Another learned potential climbed from 32 copies of the lowest tops. DFT tried 2 of the lowest paths, and a lower one may exist. Moves between sites and conformers are taken to be faster than the step. One calculator jumped between all these structures, which is the likely cause of any warning on its trajectory's energy.", "known_errors": ["Against 15 barriers of small molecules on Ru, Rh, Ir and NiAl, derived from measurements (three are those of functionals that match molecular beams, one of them RPBE), the mean absolute error was 0.41 eV (46% of the mean size) in rev-vdW-DF2, 0.50 (55%) in r²SCAN+rVV10, 0.35 (39%) in optB88-vdW and 0.16 (18%) in RPBE. On average rev-vdW-DF2 put the 7 from the gas 0.56 eV (77%) too low, the 5 splittings on the surface 0.29 eV (31%) too low and the 3 recombinations 0.28 eV (22%) too high. In rev-vdW-DF2, 29 differences between them of over 0.2 eV (0.87 on average) were 58% off, and 86% had the right sign. So rev-vdW-DF2 missed our pass mark (0.2 eV and 25%, with differences under 50% off and 85% right in sign). RPBE met it. Trends between faces are barely tested. No measured case had a halogen, a precursor or a large ligand, or was on Mo or a silicide.", "In all 26 whole reactions that were checked against tabulated enthalpies (of metal halides, carbonyls and RuO₄), all four methods put the way from the gaseous precursor to the film too far uphill, by a mean 1.6 to 1.9 eV a molecule (47% to 57% of the mean size). Their spread doesn't show this error, and how it's shared among the steps is unknown.", "A random 162 steps were searched again on PET-MAD alone, about three times as hard and from another seed. In rev-vdW-DF2 its top was over 0.1 eV lower (about 14% of a typical barrier) in 24, and that much higher in 11. Only 10 of the lower ones were converged saddles that lead to the products, and those were at most 0.5 eV lower.", "As a test of the program alone, VASP made r²SCAN+rVV10 single points on the same structures for 1099 steps of smaller fragments without spin. Its barriers differed from our DFT code's by a mean 0.004 eV (0.6% of their mean size), and by at most 0.03."], "outcome": "On the lowest proposed path DFT found no saddle, and its start relaxed straight to the products. The top is no stationary point: DFT relaxed it with its reacting coordinates held where PET-MAD's path was highest, and with springs on any other bond within the adsorbate that was about to part.", "top_above_the_reactants_eV": {"rev-vdW-DF2": 0.04, "r²SCAN+rVV10": 0.19, "optB88-vdW": 0.11, "RPBE": 0.4, "range": "0.36 eV, 195% of their mean size (0.15 eV without RPBE)"}, "reaction_energy_eV": {"rev-vdW-DF2": -1.34, "r²SCAN+rVV10": -1.34, "optB88-vdW": -1.2, "RPBE": -1.14, "range": "0.20 eV, 16% of their mean size (0.14 eV without RPBE)", "signs": "agree"}, "rates": {"about": "By transition-state theory, at kT/h over the highest in free energy of the top and the two sides, with no tunnelling, diffusion or count of equivalent paths. Where two fragments meet, a constant is per site, and is to be multiplied by both coverages. The adsorbate's atoms vibrate harmonically on a rigid slab, with imaginary modes and those under 50 cm⁻¹ raised to that, which understates the entropy of what is loosely bound.", "°C": [200, 300, 400], "forward": {"rev-vdW-DF2_zero_point_change_to_the_top_eV": -0.02, "rev-vdW-DF2_prefactor_over_the_top_at_300_°C_per_s": "3.8e+12", "log10_rate_constant_per_s": {"rev-vdW-DF2": [12.3, 12.4, 12.4], "r²SCAN+rVV10": [10.7, 11.1, 11.3], "optB88-vdW": [11.6, 11.8, 11.9], "RPBE": [8.5, 9.2, 9.7], "range": [3.8, 3.2, 2.7], "range_without_RPBE": [1.6, 1.3, 1.1]}}, "backward": {"rev-vdW-DF2_zero_point_change_to_the_top_eV": 0.0, "rev-vdW-DF2_prefactor_over_the_top_at_300_°C_per_s": "3.3e+12", "log10_rate_constant_per_s": {"rev-vdW-DF2": [-2.2, 0.4, 2.2], "r²SCAN+rVV10": [-3.8, -0.9, 1.1], "optB88-vdW": [-1.3, 1.1, 2.8], "RPBE": [-3.8, -1.0, 1.1], "range": [2.5, 2.1, 1.7], "range_without_RPBE": [2.5, 2.0, 1.7]}}}, "in_rev-vdW-DF2": {"apart": {"AlI4*": "I to 1 Al (×3)", "AlI3*": "Al to 4 Al and 1 Zr; I to 1 Al (×3)", "I*": "I to 2 Al"}, "along_the_path": {"top": {"eV_against_the_top_on_the_structures_mesh": 0.0, "parting_Al1–I5_Å": 2.87, "bonded": "Al to 1 Al; I to 2 Al and 1 Zr; I to 1 Al; I to 2 Al"}, "after": {"eV_against_the_top_on_the_structures_mesh": -0.06, "parting_Al1–I5_Å": 3.63, "bonded": "Al to 1 Al; I to 2 Al and 1 Zr (×2); I to 1 Al"}}, "at_the_top": {"bonds_to_the_slab_Å": {"Al1–Al(s)": [2.54], "I2–Al(s)": [2.79, 2.79], "I2–Zr(s)": [3.28], "I3–Al(s)": [2.9], "I5–Al(s)": [2.82, 3.19]}, "own_bonds_Å": {"Al1–I3": 2.7, "Al1–I4": 2.54, "Al1–I5": 2.87}, "bader_charge_e": -1.82, "bader_charges_e": {"Al1": 0.96, "I2": -0.68, "I3": -0.71, "I4": -0.7, "I5": -0.68}, "work_function_eV": {"clean": 4.21, "with_it": 4.68}, "d_band_centre_of_the_bonded_atoms_when_clean_eV": 1.24, "largest_move_of_a_slab_atom_Å": 0.18, "wavenumbers_cm-1": "22i 17 27 30 45 50 53 58 61 79 86 105 159 244 361", "structure_Å": "Al1 0.00 0.00 2.28; I2 -3.26 1.40 1.80; I3 -1.54 -2.19 2.64; I4 0.17 1.44 4.35; I5 2.70 -0.96 2.11; Al(s) -0.17 0.40 -0.22; Zr(s) -2.78 0.90 -1.41; Al(s) -3.29 3.53 0.00; Al(s) -5.39 1.39 0.00; Al(s) -2.15 -1.75 -0.16; Al(s) 5.04 -0.71 -0.05; Al(s) 2.89 -2.83 0.01"}}, "run_times": ["a search for a fragment's poses with the learned potential PET-MAD (89 atoms): 479 s on 16 vCPUs (AMD EPYC).", "a search for a step's saddles with the learned potential PET-MAD (89 atoms): 1,360 s on 16 vCPUs (Intel Xeon).", "rev-vdW-DF2 search for a saddle and its ends in our DFT code, with the learned potential PET-MAD choosing the steps, 2 runs (89 atoms): 394 to 661 s each on 16 vCPUs (Intel Xeon).", "rev-vdW-DF2 relaxation of a slab in our DFT code (84 atoms): 34 s on 16 vCPUs (Intel Xeon).", "rev-vdW-DF2 single point on a slab in our DFT code, with a search for lower electronic states, 3 runs (84 to 89 atoms): 20 to 343 s each on 16 vCPUs (AMD EPYC).", "r²SCAN+rVV10 single point on a slab in our DFT code, with a search for lower electronic states, 2 runs (84 to 89 atoms): 112 to 258 s each on 16 vCPUs (AMD EPYC, Intel Xeon).", "optB88-vdW single point on a slab in our DFT code, with a search for lower electronic states, 2 runs (84 to 89 atoms): 52 to 71 s each on 16 vCPUs (AMD EPYC).", "RPBE single point on a slab in our DFT code, with a search for lower electronic states, 2 runs (84 to 89 atoms): 30 to 37 s each on 16 vCPUs (AMD EPYC).", "searches for saddles and their ends with a learned potential, and not DFT (89 atoms): 28 s on one shared H100.", "rev-vdW-DF2 force constants of an adsorbate by finite differences in our DFT code (89 atoms): 348 s on 16 vCPUs (AMD EPYC)."]}